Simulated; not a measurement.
{"formula": "Mg2PdBi2", "space_group": "Ibam", "property": "band gap", "method": {"name": "HSE06, without phonons or spin–orbit coupling, but for the values that name the coupling", "program": "dft", "known_error": "In our tests HSE06 closed several narrow gaps, of up to 0.3 eV, and an optical one of 0.75 eV. A zero can also be false where the real crystal has a lower symmetry."}, "structure": {"cell": {"a": 6.338, "b": 12.62, "c": 6.042}, "sites": [["Mg", "8j", 0.1927, 0.4031, 0], ["Pd", "4a", 0, 0, 0.25], ["Bi", "8j", 0.2297, 0.1522, 0]], "relaxed_in": "r²SCAN", "starting_structure": "a calculated one from the Alexandria database"}, "values": {"band_gap_eV": 0.0, "band_gap_with_spin_orbit_eV": 0.0}, "ground_state": {"method": "r²SCAN", "program": "dft", "energy_above_hull_meV_per_atom": 67, "band_gap_eV": 0.0, "band_gap_with_spin_orbit_eV": 0.0, "magnetic_order": "none"}, "notes_on_the_results": {"notes": ["When HSE06 is made self-consistent with spin–orbit coupling, there is still no gap."]}, "run_times": {"this_property": ["HSE06 single point with band energies (10 atoms, 75 k-points, bands at 14 k-points): 26 s on 16 vCPUs (AMD EPYC).", "r²SCAN+SOC single point with band energies (10 atoms, 128 k-points, with a search for the band edges over many further k-points): 12 s on 16 vCPUs (AMD EPYC).", "HSE06+SOC single point with band energies (10 atoms, 75 k-points, bands at 5 k-points): 2.9 min on 32 vCPUs (AMD EPYC).", "Together these used 1.7 vCPU-hours."]}}